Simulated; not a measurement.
{"formula": "Y3PdPt", "space_group": "P-1", "property": "Bader charges", "method": {"name": "r²SCAN, with Bader's analysis of the density", "program": "our DFT code", "known_error": "In our tests on over 100 crystals, our DFT code's and VASP's mean charges of an element differed by 0.01 e in the median, and by about 0.3 e at most, in perchlorates, where our DFT code's match a calculation with all the electrons."}, "notes": ["Sites are numbered by element in the order of the structure's list, and are given only where an element's atoms differ by 0.05 e or more.", "A Bader charge is not an oxidation state: in a salt it's usually smaller, and in an alloy it also counts how the atoms share the space.", "Our own script averages the atoms' charges, and gives any maximum of the density on a bond between two like atoms of a non-metal or metalloid to those atoms.", "Electrons between the atoms, as in an electride, count as an atom's unless the density has a maximum there.", "The values leave out spin–orbit coupling."], "values": {"mean_charges_e": {"Y": 1.49, "Pd": -2.04, "Pt": -2.41}, "charges_of_unlike_sites_e": {"Y1": 1.49, "Y2": 1.54, "Y3": 1.43}, "mean_basin_volumes_Å3": {"Y": 19.7, "Pd": 33.8, "Pt": 35.6}}, "structure": {"cell": {"a": 5.545, "b": 7.138, "c": 7.117, "alpha": 97.95, "beta": 112.66, "gamma": 90.64}, "sites": [["Y", "2i", 0.0541, 0.167, 0.3375], ["Y", "2i", 0.2755, 0.656, 0.3343], ["Y", "2i", 0.4002, 0.2532, 0.9951], ["Pd", "2i", 0.456, 0.9824, 0.6786], ["Pt", "2i", 0.239, 0.4848, 0.6776]], "relaxed_in": "r²SCAN", "starting_structure": "a calculated one from the Alexandria database"}, "ground_state": {"method": "r²SCAN", "program": "our DFT code", "energy_above_hull_meV_per_atom": 96, "magnetic_order": "none"}, "run_times": {"this_property": ["Our DFT code, r²SCAN single point with Bader charges (10 atoms, 360 k-points): 27 s on 16 vCPUs (Intel Xeon)."]}}